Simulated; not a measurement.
{"formula": "BiCuW2O8", "space_group": "P-1", "property": "point defect", "of": {"defect": "Bi vacancy"}, "method": {"name": "r²SCAN supercell at one k-point, searched from several starting structures in PBEsol, corrected for its size, and set against HSE06's band edges", "program": "VASP 6.6.1, with our DFT code for the band edges and the permittivity, and pydefect 0.10.1 for the correction", "known_error": "This sort of defect wasn't checked systematically, but donors' levels deeper than 0.1 eV were 0.4 eV from measured ones on average, and anion vacancies' 0.6 eV, and localised holes were up to 0.8 eV too deep; formation energies were 0.5 eV off for Schottky and Frenkel pairs, nearly all in halides, and a like calculation of neutral oxygen vacancies was 0.8 eV off."}, "notes": ["Charges from +1 to −3 were calculated, in a supercell of 60 atoms whose images lie 9.5 Å apart. There, at one mean-value k-point, away from Γ, VASP relaxed 38 defect structures with PBEsol, and then, with r²SCAN, the best at each charge that the defect held. A relaxation stops, often at its first step in the second functional, once it is predicted to gain under 4 meV more in the first or 8 meV in the second, and that gain is counted. One that runs out of steps may have up to 50 meV left. The size correction (after Kumagai and Oba) uses a static permittivity of 20 to 78 by axis.", "The remaining notes are on the crystal's structure and ground state.", "A measured crystal that otherwise matches it is reported with a distortion to a lower symmetry, which the calculated one lacks.", "r²SCAN binds monovalent Cu in oxides too weakly against divalent Cu and the metal, by about 0.1 eV for each Cu atom in our test against measurement. So it makes Cu₂O unstable against CuO and Cu, though the real one is stable.", "r²SCAN puts Cu's and Ag's filled d levels too high, so such a compound's gap is typically 0.8 to 1.5 eV too narrow, and can close.", "With spin–orbit coupling a gap in r²SCAN is usually too narrow, so it needn't be nearer the real one than the gap without."], "caution": "Some of these results are doubtful; see the notes after them.", "structure": {"cell": {"a": 5.01, "b": 6.052, "c": 6.161, "alpha": 109.45, "beta": 92.08, "gamma": 112.49}, "sites": [["Bi", "1a", 0, 0, 0], ["Cu", "1f", 0.5, 0, 0.5], ["W", "2i", 0.2443, 0.4767, 0.6667], ["O", "2i", 0.003, 0.254, 0.7759], ["O", "2i", 0.032, 0.6899, 0.6623], ["O", "2i", 0.4608, 0.2968, 0.5227], ["O", "2i", 0.4965, 0.7255, 0.9244]], "relaxed_in": "r²SCAN", "starting_structure": "a measured one from the Crystallography Open Database"}, "values": {"host_band_gap_eV": 2.35, "stable_charges": [-1, -2, -3], "further_charges_may_be_stable": true, "transition_levels": [{"charges": "-1/-2", "above_valence_band_eV": null, "below_conduction_band_eV": null}, {"charges": "-2/-3", "above_valence_band_eV": 0.59, "below_conduction_band_eV": 1.76, "kind": "hole localised at the defect"}], "formation_energy_with_fermi_level_at_valence_band_top_eV": {"-1": null, "-2": 2.52, "-3": 3.11}, "formation_energy_with_fermi_level_in_mid_gap_eV": -0.42, "growth_for_these_energies": {"favours_the_defect": "most", "chemical_potentials_from_elements_at_0_K_eV": {"Bi": -1.39}, "in_equilibrium_with": ["the phases into which the crystal would decompose, in its place", "elemental Cu", "solid CuO from the Materials Project", "solid WO₃ from the Materials Project", "solid Bi₂W₂O₉ from the Materials Project"]}, "unpaired_electrons": {"-2": 1, "-3": 0}, "capture_of_a_carrier": {"charge_before": -2, "captures": "electron", "zero_phonon_line_eV": 1.76, "relaxation_energy_eV": 0.48, "mean_phonon_energy_meV": 54, "huang_rhys_factor": 8.9, "classical_barrier_to_nonradiative_capture_eV": 0.85, "emission_peak_if_radiative_eV": 1.28, "emission_width_at_300_K_eV": 0.43}}, "ground_state": {"method": "r²SCAN", "program": "our DFT code", "energy_above_hull_meV_per_atom": 28, "magnetic_order": "none"}, "notes_on_the_results": {"notes": ["Aligned by the mean electrostatic potential, HSE06's valence-band top lies 0.72 eV below r²SCAN's, and its conduction-band bottom 0.33 eV above r²SCAN's, whose gap is 1.29 eV with the supercell's settings. These values leave out spin–orbit coupling, which narrows the ground state's gap by 0.41 eV. Unless it is said below, a deep level stays put while those edges move, so its depth changes by that edge's shift.", "The level (−1/−2) isn't given: a further hole may well be held like the one before it, but this method can't show how deeply. At the level (−2/−3) the hole is localised on a single Cu (one with 3 O neighbours). Its energy is taken from the orbital that it empties, in the distorted cell with that orbital filled, since r²SCAN would spread it out, and moves with the valence-band top from r²SCAN to HSE06. It isn't known whether the defect can turn positive.", "At a charge of −3, its 6 nearest O (at first 2.35 to 2.38 Å away) move by 0.1 to 0.4 Å outwards. At a charge of −2 the defect has the localised hole. 66% of its orbital is on one Cu. The Cu's 3 bonds to O, of 1.87 to 2.20 Å, change by between −0.13 and +0.02 Å.", "These energies put the crystal 28 meV per atom above its competing phases of other formulas, which is within the functional's error, so it is taken as level with them, which narrows the chemical potentials' range or fixes them.", "At a charge of −2 the defect can capture an electron from the conduction-band bottom, which frees 1.76 eV. The atoms then move, by 2.3 amu^½ Å in mass-weighted distance, and give 0.48 eV to phonons, so the emission peaks at 1.28 eV. Of that relaxation, 0.32 eV is the correction for the cell's size, mostly for the ions' polarisation beyond it. The motion and its forces are only those within the cell. By the forces that set off that motion, the phonons' mean energy is 54 meV, and so the Huang–Rhys factor is 8.9. That makes the band 0.38 eV wide at half its height in the cold, and 0.43 eV at 300 K. The two states' parabolas cross 0.85 eV up, which is the classical barrier to capture without light. Any error in HSE06's gap passes into these energies. Stiff modes rule the phonons' mean energy, so the Huang–Rhys factor is a lower bound. The electron is taken from its band's edge, though by this method it first traps itself in this crystal, by 0.27 eV, which would lower the zero-phonon line by as much. In our tests in GaN, this method's emission peaks were 0.15 to 0.9 eV too low.", "At a charge of +1 and −1 at least one starting structure didn't settle, or rearranged the whole cell, and is left out. At a charge of −1 or above, the vacancy's holes can bond the anions around it in many ways. So further starting structures brought those anions together, or moved one towards the empty site. The most promising new structures, if any, were also relaxed in r²SCAN, and count where it finds them clearly lower. A still lower one isn't ruled out.", "These further numbers aren't settled. A state at a charge of 0 isn't counted, since this method can't put a further, loosely held hole on the same footing as the trapped first one. If it is counted, then by r²SCAN's own states, at 0, −1 and −3, without the trapped one, the metastable (0/−1) lies 0.32 eV above the valence-band top. A carrier in a wide orbital is counted from its band edge there, and moves with it from r²SCAN to HSE06. The energy of so spread a hole depends on the cell. At its one k-point, the perfect crystal's highest filled level lies 0.05 eV below the valence-band top.", "Whether a charge more positive than −1 is stable isn't known, since that turns on an energy that this method can't give.", "These numbers aren't settled, and are only for information. With the Fermi level at the valence-band top, the formation energy came out at 2.35 eV or less at a charge of 0 and 2.39 eV or less at −1. A bound isn't a run's energy, but that of the next charge with a weakly bound carrier added.", "O₂ is taken as no richer than at 1000 K and 1 bar, and all else is at 0 K. With the Fermi level less than 1.31 eV below the conduction-band bottom its energy is below zero, so it would form until it had pushed the Fermi level back.", "The size correction reaches 1.6 eV, so the energy at a charge of −3 is less sure.", "The remaining notes are on the crystal's structure and ground state.", "The crystal's relaxation began in space group P1 with 12 atoms in the primitive cell, and ended within 0.03 Å of the higher symmetry of space group P-1."]}, "run_times": {"this_property": ["Our DFT code, r²SCAN single point (12 atoms, 64 k-points): 11 s on 4 vCPUs (AMD EPYC).", "Our DFT code, r²SCAN single point (12 atoms, 240 k-points): 10 s on 16 vCPUs (AMD EPYC).", "Our DFT code, HSE06 single point with band energies (12 atoms, 120 k-points, bands at 5 k-points): 4.8 min on 16 vCPUs (AMD EPYC).", "Our DFT code, r²SCAN single point with band energies (12 atoms, 120 k-points, bands at 4 k-points): 25 s on 4 vCPUs (AMD EPYC).", "Our DFT code, r²SCAN DFPT Γ-point phonons, permittivity and Born charges with their ground state (12 atoms, 150 k-points, further k-points of its own for the field's response): 81 s on 16 vCPUs (AMD EPYC).", "pydefect, finite-size charge corrections, 44 runs: 2 to 4 s each on 4 vCPUs, summing to 1.9 min.", "Its runs, timed or not, include those on the perfect crystal, and any on an element, but not those behind its hull of competing phases."]}}